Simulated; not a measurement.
{"formula": "Cu2PdTe6", "space_group": "P-31m", "property": "one free layer's structure and bands, and the energy to peel it off the crystal", "method": {"name": "r²SCAN+rVV10", "program": "dft", "known_error": "In our tests its exfoliation energies lay within the wide scatter of measurements for three crystals and 35% under the one measurement for a fourth, and of gapless layers only graphene has been compared, whose work function it put 0.3 eV too low."}, "notes": ["Energies are for each Å² that the layer has in the crystal.", "The layer's values leave out spin–orbit coupling.", "The shortest contact between the crystal's layers is Te–Te.", "The layer was relaxed with about 14 Å of vacuum between its images, keeping its symmetry, and wasn't tested for distortions or unstable vibrations. Its cell is converged to about 0.3% by its stress, with any steps made between relaxations in fixed cells.", "The space group and the ground state are the bulk crystal's, as are the sizes of the errors in the later notes, though their warnings about the method hold for the layer too."], "structure": {"free_layer": {"layer_group_in_its_standard_setting": "p-31m", "cell": {"a": 6.473, "b": 6.473, "gamma": 120.0}, "columns": ["element", "x", "y", "height_Å"], "atoms": [["Cu", 0.3333, 0.6667, 0.0], ["Cu", 0.6667, 0.3333, 0.0], ["Pd", 0.0, 0.0, 0.0], ["Te", 0.0, 0.3301, -1.547], ["Te", 0.3301, 0.0, -1.547], ["Te", 0.6699, 0.6699, -1.547], ["Te", 0.0, 0.6699, 1.547], ["Te", 0.3301, 0.3301, 1.547], ["Te", 0.6699, 0.0, 1.547]], "relaxed_in": "r²SCAN+rVV10"}, "bulk_crystal": {"cell": {"a": 6.927, "c": 5.125}, "sites": [["Cu", "2c", "1/3", "2/3", 0], ["Pd", "1a", 0, 0, 0], ["Te", "6k", 0.3338, 0, 0.2709]], "relaxed_in": "r²SCAN+rVV10", "starting_structure": "a calculated one from the Alexandria database"}}, "values": {"exfoliation_energy_meV_per_Å2": 54.2, "exfoliation_energy_meV_per_atom": 250, "layer_band_gap_eV": 0.0, "layer_states_at_fermi_level_per_eV_per_atom": 0.82, "layer_work_function_eV": 4.99, "layer_magnetic_order": "none", "layer_thickness_between_outermost_nuclei_Å": 3.09, "layer_strain_when_freed_percent": -6.6, "layer_spacing_in_the_crystal_Å": 5.13, "shortest_contact_between_layers_Å": 3.29}, "ground_state": {"method": "r²SCAN+rVV10", "program": "dft", "energy_above_hull_meV_per_atom": 21, "magnetic_order": "none"}, "run_times": {"this_property": ["r²SCAN+rVV10 single point, 9 runs (9 atoms): from 11 s to 38 s (both of those: 832 k-points) on 16 vCPUs, summing to 3.0 min.", "r²SCAN+rVV10 single point, 2 runs (9 atoms, cell with vacuum): 15 s (64 k-points) and 15 s (81 k-points) on 4 vCPUs.", "r²SCAN+rVV10 relaxation in a fixed cell, 6 runs (9 atoms, 64 k-points, cell with vacuum): from 10 s (4 steps) to 12 s (5 steps) on 16 vCPUs (AMD EPYC), summing to 63 s.", "r²SCAN+rVV10 single point with band energies (9 atoms, 81 k-points, bands at 50 k-points, cell with vacuum): 13 s on 16 vCPUs (AMD EPYC).", "Together these used 71 vCPU-minutes."]}}